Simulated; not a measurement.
{"formula": "VNi5Rh6", "space_group": "Immm", "property": "orbital make-up of the electronic states", "method": {"name": "r²SCAN, with Löwdin's projections of the states", "program": "our DFT code", "known_error": "In our tests on 61 crystals, our DFT code and VASP agreed within 0.05 eV on a centre and 1 point on a share nine times in ten, but another choice of orbitals often changes a share by 10 to 60% of itself, and typically moves a centre by 0.1 eV, or by 0.3 for an early metal's d and 0.7 for a metal's p."}, "notes": ["Our DFT code projects the states on free atoms' orbitals, made orthogonal by Löwdin's method, and our own script averages over energy, so counts and shares are approximate.", "A shell's centre is the mean energy of the middle 80% of its filled states, over all its element's atoms, and its marks are the means around their 10% and 90% points. Its count includes its share of the bonds, so a formally empty shell has one too.", "Energies are from the Fermi level, and states are counted down to −12 eV, or −17 for V 3d. A shell may have gaps between its marks, so its centre is a mean and needn't be a level. Weight in a distant band can pull a mark far out, and the centre too.", "Densities of states are of both spins, and are converged to about 5%, except beside narrow peaks and in dips. Those at the Fermi level are averaged over about 0.1 eV, so beside a steep edge they take in its tail.", "The rest of the states lies in shells that aren't named, such as most elements' outer s, or in no orbital, as between the atoms. Most metals' empty p shells aren't projected on, so their neighbours' counts and shares take in part of that weight.", "The remaining notes are on the crystal's structure and ground state.", "r²SCAN can give a metal moments that are too large, or that the real one lacks, and can choose the wrong order."], "structure": {"cell": {"a": 3.75, "b": 7.159, "c": 11.192}, "sites": [["V", "2a", 0, 0, 0], ["Ni", "2d", 0.5, 0, 0.5], ["Ni", "4i", 0, 0, 0.3356], ["Ni", "4j", 0.5, 0, 0.1679], ["Rh", "4h", 0, 0.2542, 0.5], ["Rh", "8l", 0, 0.2478, 0.1672]], "relaxed_in": "r²SCAN", "starting_structure": "a calculated one from the Alexandria database"}, "values": {"filled_shells": {"V 3d": {"electrons_per_atom": 3.8, "centre_eV": -2.5, "lower_mark_eV": -4.9, "upper_mark_eV": -0.5}, "Ni 3d": {"electrons_per_atom": 8.7, "centre_eV": -2.18, "lower_mark_eV": -4.3, "upper_mark_eV": -0.6}, "Rh 4d": {"electrons_per_atom": 8.3, "centre_eV": -3.01, "lower_mark_eV": -5.2, "upper_mark_eV": -0.7}}, "states_at_the_fermi_level_per_eV_per_atom": 0.98, "mean_states_per_eV_per_atom_in_ranges_from_the_fermi_level": {"−1.5 to 0 eV": 1.62, "−0.3 to 0 eV": 1.13, "0 to 0.3 eV": 0.93, "0 to 1.5 eV": 0.91}, "shares_at_the_fermi_level_percent": {"Rh 4d": 44, "Ni 3d": 42, "V 3d": 5, "the rest": 8}, "states_at_the_fermi_level_per_eV_per_atom_of_its_element": {"V 3d": 0.64, "Ni 3d": 0.98, "Rh 4d": 0.87}}, "ground_state": {"method": "r²SCAN", "program": "our DFT code", "energy_above_hull_meV_per_atom": 51, "magnetic_order": "ferrimagnetic"}, "notes_on_the_results": {"notes": ["Within 1.5 eV of the Fermi level the density of states, per eV and atom and averaged over about 0.1 eV, is highest (2.03) at −1.35 eV. Within 1.5 eV of the Fermi level it is lowest (0.82) at +0.55 eV."]}, "run_times": {"this_property": ["Our DFT code, r²SCAN single point with density of states (12 atoms, 11×11×11 k-mesh, 20×20×20 k-mesh for the density of states, spin-polarised): 7.7 min on 16 vCPUs (Intel Xeon)."]}}